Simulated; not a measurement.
{"formula": "Sr2(CN2)Cl2", "space_group": "C2/m", "property": "large polarons", "method": {"name": "r²SCAN, by Fröhlich's model and Feynman's solution of it, from the band masses, the Born charges and the vibrations at Γ", "program": "dft", "known_error": "In our tests on six simple semiconductors and halides, the electrons' coupling lay within 20% of the value that follows from measurements in five (listed by Devreese, arXiv:cond-mat/0004497) and was half of it in CuCl (whose measured phonon we took from memory), and holes, edges of d or f bands and compounds of Pb, Bi or Po weren't tested."}, "notes": ["Masses are in electron masses, at the polar phonons' energy from each band edge, and α is the Fröhlich coupling. The model leaves out short-range forces, which can trap a carrier whatever its α.", "Here k is in the reciprocal vectors of the cell that is given.", "The remaining notes are on the crystal's structure and ground state.", "The gap in r²SCAN is typically 20 to 30% too narrow, by our tests."], "structure": {"cell": {"a": 9.655, "b": 4.267, "c": 7.275, "beta": 97.98}, "sites": [["Sr", "4i", 0.3179, 0, 0.2284], ["C", "2a", 0, 0, 0], ["N", "4i", 0.1151, 0, 0.946], ["Cl", "4i", 0.37, 0, 0.6488]], "relaxed_in": "r²SCAN", "starting_structure": "a measured one from the Crystallography Open Database"}, "values": {"electron_frohlich_coupling": 2.71, "electron_polaron_binding_meV": 104, "electron_polaron_mass_m_e": 0.87, "hole_frohlich_coupling": 8.02, "hole_polaron_binding_meV": null, "hole_polaron_mass_m_e": null, "mean_longitudinal_polar_phonon_meV": 37}, "ground_state": {"method": "r²SCAN", "program": "dft", "energy_above_hull_meV_per_atom": 0, "magnetic_order": "none"}, "notes_on_the_results": {"notes": ["ε∞ is 2.95 and ε₀ is 6.90, and 1/ε∞ − 1/ε₀, as a mean over directions, is 0.195. The longitudinal polar modes that screen most lie between 22 and 37 meV.", "Electrons, at Γ: the conductivity mass is 0.50, and α uses ⟨√m⟩² = 0.50. Summed over the polar modes, α is 2.71, and with a mean phonon of 37 meV the length √(ħ/2mω) is 14.4 Å. The polaron is bound by 104 meV, and its mass is 0.87.", "Holes, at the zone-boundary point k = (1, 0, 0): the conductivity mass is 3.1, and α uses ⟨√m⟩² = 4.1. Summed over the polar modes, α is 8.02, and with a mean phonon of 36 meV the length √(ħ/2mω) is 5.1 Å. The polaron is bound by 351 meV, and its mass is 200. With the band's anisotropy, the coupling adds to the polaron's mass, to first order, as α = 11.51 would in a round band. By direction and band, the masses run from about 1.1 to 22 or more, so one mass stands for them only roughly. The polaron's binding and mass count as no value, since so strongly coupled a carrier may well trap itself and hop, which a large polaron's model doesn't describe. Many carriers would lie further from the edge than the band was followed, so the conductivity mass and the polaron's mass are rough. Another valley at the zone-boundary point k = (0.5, 0.5, 0), 0.08 eV further from the gap, is left out.", "Each band within 0.12 eV of an edge is calculated out to 0.4 Å⁻¹ from it, and interpolated smoothly between the calculated directions. The conductivity mass is from the carriers' mean squared speed in those bands, by Boltzmann's weights. Their kT is set to two fifths of the phonons' energy, so that a parabolic band's current would be carried at that energy.", "For the coupling and the range of masses, a band is taken as a parabola in each direction, which understates α and the polaron's mass where it flattens further out. Where it doesn't reach the phonons' energy, the parabola is fitted where it comes nearest to that, and is rough. In the coupling, a split-off band counts by its Boltzmann factor at 300 K, or is left out if it's over 0.04 eV away and flat in some direction. A polaron's mass is the conductivity mass times the factor that Feynman's whole solution gives for the ellipsoid that best fits its band."]}, "run_times": {"this_property": ["r²SCAN DFPT Γ-point phonons, permittivity and Born charges with their ground state (7 atoms, 72 k-points, further k-points of its own for the field's response): 8 s on 16 vCPUs (AMD EPYC).", "r²SCAN single point with band energies, 5 runs (7 atoms, 72 k-points): from 6 s (bands at 22 k-points) to 9 s (bands at 105 k-points) on 4 vCPUs (AMD EPYC), summing to 39 s.", "r²SCAN single point with band energies (7 atoms, 72 k-points, bands at 15 k-points): 12 s on 4 vCPUs (Intel Xeon).", "Together these used 5.5 vCPU-minutes."]}}